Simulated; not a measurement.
{"formula": "PtSnS4", "space_group": "P2/m", "property": "band gap under pressure", "method": {"name": "r²SCAN+rVV10, from cells of slightly less and more volume with the shape and atoms relaxed, at 0 K", "program": "dft", "known_error": "In our tests of r²SCAN on nine mostly stiff crystals without moments, the gap's dE/d ln V was on average 1.0 eV from the measured one and its dE/dP 7 meV per GPa, though a soft crystal's error per GPa can be many times that."}, "notes": ["Its molecules, chains or layers are only weakly bound to one another, so the modulus, and any slope per GPa, is rough.", "The slopes leave out spin–orbit coupling, which can change them.", "The remaining notes are on the crystal's structure and ground state.", "The gap in r²SCAN+rVV10 is typically 20 to 30% too narrow, by our tests."], "caution": "The crystal's structure or ground state is in some doubt; see the notes after the results.", "values": {"gap_slope_with_pressure_meV_per_GPa": -201, "gap_slope_with_log_volume_eV": 5.44, "least_direct_gap_slope_with_log_volume_eV": 2.84, "hydrostatic_bulk_modulus_GPa": 27.0}, "structure": {"cell": {"a": 6.223, "b": 3.61, "c": 5.586, "beta": 90.84}, "sites": [["Pt", "1a", 0, 0, 0], ["Sn", "1e", 0.5, 0.5, 0], ["S", "2m", 0.3162, 0, 0.2512], ["S", "2n", 0.1447, 0.5, 0.7693]], "relaxed_in": "r²SCAN+rVV10", "starting_structure": "a calculated one from the Open Quantum Materials Database"}, "ground_state": {"method": "r²SCAN+rVV10", "program": "dft", "energy_above_hull_meV_per_atom": 7, "band_gap_eV": 1.22, "band_gap_with_spin_orbit_eV": 1.26, "magnetic_order": "none"}, "notes_on_the_results": {"notes": ["With 2% less and more volume (steps of 0.02 in ln V), and the shape and atoms relaxed, the pressure changes by +0.60 and −0.48 GPa, which is a bulk modulus of 27.0 GPa. Each 1% of volume changes a by 0.06%, b by 0.04% and c by 0.90%, and the angles too.", "The r²SCAN+rVV10 gap changes by −110 meV when squeezed and by +108 meV when stretched, so dE/d ln V is 5.44 eV and dE/dP is −201.2 meV per GPa.", "The least direct gap changes by −56 meV when squeezed and by +57 meV when stretched, so its dE/d ln V is 2.84 eV and its dE/dP is −105.2 meV per GPa.", "The remaining notes are on the crystal's structure and ground state.", "The crystal's relaxation moved far from the starting structure."]}, "run_times": {"this_property": ["r²SCAN+rVV10 relaxation in a fixed cell, 9 runs (6 atoms, 288 k-points): from 7 s (1 step) to 13 s (4 steps) on 16 vCPUs (AMD EPYC), summing to 81 s.", "r²SCAN+rVV10 single point with band energies, 3 runs (6 atoms, bands at 72 k-points): from 9 s (80 k-points) to 9 s (72 k-points) on 4 vCPUs (AMD EPYC), summing to 27 s.", "Together these used 23 vCPU-minutes."]}}